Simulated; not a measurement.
{"formula": "C14H14N2O2S", "space_group": "P-1", "property": "Bader charges", "method": {"name": "r²SCAN+rVV10, with Bader's analysis of the density", "program": "our DFT code", "known_error": "In our tests on over 100 crystals, our DFT code's and VASP's mean charges of an element differed by 0.01 e in the median, and by about 0.3 e at most, in perchlorates, where our DFT code's match a calculation with all the electrons."}, "notes": ["Sites are numbered by element in the order of the structure's list, and are given only where an element's atoms differ by 0.05 e or more.", "A Bader charge is not an oxidation state: in a salt it's usually smaller, and in an alloy it also counts how the atoms share the space.", "Our own script averages the atoms' charges, and gives any maximum of the density on a bond between two like atoms of a non-metal or metalloid to those atoms.", "The remaining notes are on the crystal's structure and ground state.", "In a crystal of molecules, the gap in r²SCAN+rVV10 was typically 35 to 45% narrower than by G₀W₀ in our tests."], "values": {"mean_charges_e": {"C": 0.18, "H": 0.1, "O": -1.2, "N": -0.86, "S": 0.26}, "charges_of_unlike_sites_e": {"C1": 0.52, "C2": -0.01, "C3": -0.04, "C4": 1.51, "C5": 0.01, "C6": 0.45, "C7": -0.04, "C8": -0.03, "C9": -0.02, "C10": 0.01, "C11": 0.0, "C12": -0.29, "C13": 0.66, "C14": -0.29, "H1": 0.07, "H2": 0.05, "H3": 0.04, "H4": 0.5, "H5": 0.03, "H6": 0.08, "H7": 0.06, "H8": 0.05, "H9": 0.07, "H10": 0.06, "H11": 0.05, "H12": 0.14, "H13": 0.07, "H14": 0.12, "O1": -1.25, "O2": -1.16, "N1": -0.91, "N2": -0.8}, "mean_basin_volumes_Å3": {"C": 9.9, "H": 6.2, "O": 15.7, "N": 12.7, "S": 26.1}}, "structure": {"cell": {"a": 6.415, "b": 9.468, "c": 10.622, "alpha": 78.79, "beta": 80.5, "gamma": 85.03}, "sites": [["C", "2i", 0.0016, 0.2581, 0.1602], ["C", "2i", 0.093, 0.1183, 0.1639], ["C", "2i", 0.0872, 0.3551, 0.2195], ["C", "2i", 0.1079, 0.7955, 0.4631], ["C", "2i", 0.2098, 0.6539, 0.4303], ["C", "2i", 0.2762, 0.5723, 0.8959], ["C", "2i", 0.2675, 0.0767, 0.2258], ["C", "2i", 0.2617, 0.3115, 0.2816], ["C", "2i", 0.3356, 0.7122, 0.183], ["C", "2i", 0.3554, 0.1718, 0.2858], ["C", "2i", 0.3776, 0.6891, 0.3132], ["C", "2i", 0.4189, 0.2804, 0.681], ["C", "2i", 0.4623, 0.8793, 0.6506], ["C", "2i", 0.5055, 0.7601, 0.0937], ["H", "2i", 0.0233, 0.0437, 0.1195], ["H", "2i", 0.0177, 0.4638, 0.2172], ["H", "2i", 0.0852, 0.5961, 0.4072], ["H", "2i", 0.1454, 0.9639, 0.5524], ["H", "2i", 0.178, 0.4852, 0.95], ["H", "2i", 0.1843, 0.6972, 0.1564], ["H", "2i", 0.2778, 0.5904, 0.5124], ["H", "2i", 0.3223, 0.5576, 0.7953], ["H", "2i", 0.3378, -0.0318, 0.2283], ["H", "2i", 0.328, 0.3866, 0.3273], ["H", "2i", 0.4168, 0.572, 0.9403], ["H", "2i", 0.3453, 0.2814, 0.5965], ["H", "2i", 0.3983, 0.9891, 0.6572], ["H", "2i", 0.516, 0.788, -0.0106], ["O", "2i", 0.052, 0.1474, 0.5813], ["O", "2i", 0.1689, 0.7094, 0.9018], ["N", "2i", 0.2057, 0.863, 0.5357], ["N", "2i", 0.3781, 0.8004, 0.589], ["S", "2i", 0.2829, 0.2218, 0.8324]], "relaxed_in": "r²SCAN+rVV10", "starting_structure": "a measured one from the Crystallography Open Database"}, "ground_state": {"method": "r²SCAN+rVV10", "program": "our DFT code", "energy_above_hull_meV_per_atom": 237, "magnetic_order": "none"}, "notes_on_the_results": {"notes": ["The remaining notes are on the crystal's structure and ground state.", "Its volume ends 8% smaller than in the measured structure from which it began. The calculation leaves out thermal and zero-point expansion."]}, "run_times": {"this_property": ["Our DFT code, r²SCAN+rVV10 single point with Bader charges (66 atoms, 72 k-points): 41 s on 16 vCPUs (AMD EPYC)."]}}